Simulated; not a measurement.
{"formula": "LaAlSi2", "space_group": "P-3m1", "property": "Raman spectrum", "method": {"name": "harmonic modes at Γ, from force constants by perturbation theory in r²SCAN", "program": "The DFT code, with our own scripts for the modes and their symmetries", "known_error": "In our tests on 8 metals, half of 23 measured Raman lines were met within 2.1%, but three were 13 to 15% off."}, "notes": ["Only a few kinds of bond are examined in naming a mode's motion, so it may also stretch others.", "The lines' areas aren't calculated.", "The k-points can move a metal's low modes far: in our tests a denser mesh raised one by half in one metal, and made a large imaginary one real in another."], "caution": "Some of these results are doubtful; see the notes after them.", "values": {"lines_allowed_by_symmetry": 8, "strongest_line_cm-1": null, "strongest_line_percent_of_area": null, "strongest_line_efficiency_1e-9_per_cm_per_sr": null, "total_efficiency_1e-9_per_cm_per_sr": null, "lines": [{"frequency_cm-1": 82, "symmetry": "Eg", "kinetic_energy_and_motion": "La 84%"}, {"frequency_cm-1": 123, "symmetry": "A1g", "kinetic_energy_and_motion": "La 97%"}, {"frequency_cm-1": 151, "symmetry": "Eg", "kinetic_energy_and_motion": "Al 45%, Si 39%, La 16%"}, {"frequency_cm-1": 184, "symmetry": "A1g", "kinetic_energy_and_motion": "Si 100%"}, {"frequency_cm-1": 242, "symmetry": "A1g", "kinetic_energy_and_motion": "Al 77%, Si 22%"}, {"frequency_cm-1": 321, "symmetry": "Eg", "kinetic_energy_and_motion": "Si 100%; stretches Si–Si"}, {"frequency_cm-1": 331, "symmetry": "A1g", "kinetic_energy_and_motion": "Si 76%, Al 23%; stretches Al–Si"}, {"frequency_cm-1": 379, "symmetry": "Eg", "kinetic_energy_and_motion": "Si 53%, Al 47%; stretches Al–Si"}], "optical_modes_by_where_symmetry_allows_them": {"Raman": "4A1g + 4Eg", "infrared": "3A2u + 3Eu"}}, "structure": {"cell": {"a": 4.173, "c": 11.535}, "sites": [["La", "2c", 0, 0, 0.1833], ["Al", "2d", "1/3", "2/3", 0.4196], ["Si", "2d", "1/3", "2/3", 0.0052], ["Si", "2d", "1/3", "2/3", 0.641]], "relaxed_in": "r²SCAN", "starting_structure": "a measured one from the Crystallography Open Database"}, "ground_state": {"method": "r²SCAN", "program": "dft", "energy_above_hull_meV_per_atom": 0, "magnetic_order": "none"}, "notes_on_the_results": {"notes": ["In r²SCAN the crystal has no gap, so any laser would be in resonance.", "A separate calculation of its harmonic spectrum, by frozen waves, found no imaginary mode at its own wavevectors."]}, "run_times": {"this_property": ["r²SCAN DFPT Γ-point phonons with their ground state (8 atoms, 576 k-points): 1.8 min on 16 vCPUs (AMD EPYC)."]}}